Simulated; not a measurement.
{"formula": "BaGa2Ge2O8", "space_group": "P2_1/c", "property": "point defect", "of": {"defect": "N on O's site", "site": ["O", "4e", 0.006, 0.0771, 0.3027]}, "method": {"name": "HSE06 supercell at one k-point, with the atoms held where r²SCAN left them after a search in PBEsol, and corrected for its size, with a higher spin's energy counted from its closed shell's by a second code", "program": "VASP 6.6.1, with our DFT code for the band gap and the permittivities, our DFT code for the energy of a higher spin against its closed shell, and pydefect 0.10.1 for the correction", "known_error": "Only two deep acceptors' levels were checked, which were 0.06 and 0.13 eV deeper than measured. None of those checks against measurement had a state whose energy was counted from its closed shell's by a second code, as one is here."}, "notes": ["The remaining notes are on the crystal's structure and ground state.", "The gap in r²SCAN is typically 20 to 30% too narrow, by our tests."], "caution": "Some of these results are doubtful; see the notes after them.", "structure": {"cell": {"a": 8.794, "b": 9.954, "c": 9.372, "beta": 90.32}, "sites": [["Ba", "4e", 0.2499, 0.0879, 0.1087], ["Ga", "4e", 0.0712, 0.6919, 0.0615], ["Ga", "4e", 0.4328, 0.0798, 0.7288], ["Ge", "4e", 0.0628, 0.0835, 0.7355], ["Ge", "4e", 0.4386, 0.6961, 0.065], ["O", "4e", 0.006, 0.0771, 0.3027], ["O", "4e", 0.0587, 0.6336, 0.6257], ["O", "4e", 0.0629, 0.1916, 0.5898], ["O", "4e", 0.2447, 0.0879, 0.8137], ["O", "4e", 0.2609, 0.6433, 0.0065], ["O", "4e", 0.4297, 0.1906, 0.5746], ["O", "4e", 0.4411, 0.6363, 0.624], ["O", "4e", 0.4928, 0.0896, 0.2992]], "relaxed_in": "r²SCAN", "starting_structure": "a measured one from the Crystallography Open Database"}, "values": {"host_band_gap_eV": 5.32, "stable_charges": null, "transition_levels": [{"charges": "+3/0", "above_valence_band_eV": null, "below_conduction_band_eV": null}, {"charges": "0/-1", "above_valence_band_eV": 3.26, "below_conduction_band_eV": 2.06}]}, "ground_state": {"method": "r²SCAN", "program": "our DFT code", "energy_above_hull_meV_per_atom": 0, "magnetic_order": "none"}, "notes_on_the_results": {"notes": ["Charges from +3 to −1 were calculated, in a supercell of 104 atoms whose images lie 12.8 Å apart. There, at one mean-value k-point, away from Γ, VASP relaxed 20 defect structures with PBEsol, and then, with r²SCAN, the best at each charge that the defect held. A relaxation stops, often at its first step in the second functional, once it is predicted to gain under 4 meV more in the first or 8 meV in the second, and that gain is counted. One that runs out of steps may have up to 50 meV left. The size correction (after Kumagai and Oba) uses a static permittivity of 7.1 to 7.3 by axis. Of three sites it is on the one that is lowest at a charge of −1, by 0.00 and 0.15 eV in PBEsol. Its other charges were started only there, and on another site its levels may differ. Of the eight sites that O has, only three were calculated.", "VASP then ran HSE06 on five of the defect's structures and on the perfect cell, with the atoms held. Those are the states that were stable in r²SCAN or might become so, and the hybrid hasn't tested any other charge. The valence-band top is the perfect cell's highest level, moved by r²SCAN's step from its k-point to the true top, and the gap of 5.3 eV is HSE06's by our DFT code.", "The study in r²SCAN has these doubts. The closed shell at a charge of +1 came out unstable beside a stable open one, from whose structure it wasn't started. So a lower form or spin of it may have been missed, and its energy and levels aren't settled. The hybrid ran only on its structures, so a level beside a charge of +1 isn't settled here either.", "As the Fermi level rises through the gap, the defect's charge seems to go from +3 to 0, then −1. (+3/0) isn't settled, and came out 1.34 eV above the valence-band top and 3.98 eV below the conduction-band bottom. It takes more than one electron at once (negative U), and there the charge +2 lies 0.08 eV higher and +1 lies 0.29 eV higher. (0/−1) lies 3.26 eV above the valence-band top and 2.06 eV below the conduction-band bottom.", "At a charge of −1, it has 1 Ge at 1.76 Å and 1 Ga at 1.82 Å, where O had 1 Ge at 1.75 Å and 1 Ga at 1.84 Å. At a charge of 0, with one unpaired electron and 87% of the atoms' spin on one N, it has 1 Ge at 1.84 Å and 1 Ga at 1.90 Å, where O had 1 Ge at 1.75 Å and 1 Ga at 1.84 Å. At a charge of +3, with two unpaired electrons and 82% of the atoms' spin on one N and one O, it has 1 O at 1.23 Å and 1 Ga at 1.99 Å, where O had 1 Ge at 1.75 Å and 1 Ga at 1.84 Å (of which 1 Ge is now 2.13 Å away), and lies 0.5 Å off the site, and one O atom has moved 2.2 Å towards the defect's site.", "Where a closed shell's last filled and first empty orbitals lay close in energy and were at least partly localised, our DFT code relaxed it in r²SCAN both without spin and as a triplet. For the charge of +3, where they lay 0.97 eV apart, the triplet was then relaxed in VASP too, and there it lies 0.16 eV lower than the closed shell, and so takes its place. Our DFT code then ran HSE06 on both spins, each held at its own structure in r²SCAN. The higher spin's energy is VASP's for the closed shell plus our DFT code's difference, and its atoms' spins are our DFT code's, by Hirshfeld's partition. In HSE06 the triplet at +3 is 0.15 eV lower than the closed shell, and takes its place. That is too near for HSE06 to settle the spin. No state with opposed spins and no net moment was sought.", "At a charge of +3, HSE06 leaves a force of 1.2 eV/Å, net of any in the perfect cell, on an atom, so that state might gain up to some tenths of an eV by relaxing.", "No charge more positive than +3 was calculated, though it may reach one, so a level may be missing. Each charge's spin was chosen at a k-point that splits degenerate levels, and in PBEsol unless another came close there or a triplet was run as above, so a higher one may be the true one. Only the nearest neighbours are listed, so longer bonds may be left out.", "HSE06 often makes so wide a gap too narrow, by a few tenths of an eV or, in the widest, by over 2 eV, so levels may lie further from one edge or both than is given, and one just inside the true gap may be missed.", "The remaining notes are on the crystal's structure and ground state.", "An estimate puts this formula's other structure higher. It rests on a stored DFT result in our DFT code's r²SCAN+rVV10, shifted by a fit to the scale of our DFT code's r²SCAN. Only the shift depends on a structure that a learned potential relaxed."]}, "run_times": {"this_property": ["Our DFT code, r²SCAN single point (52 atoms, 16 k-points): 18 s on 16 vCPUs (AMD EPYC).", "Our DFT code, HSE06 single point with band energies (52 atoms, 8 k-points, bands at 1 k-point): 3.6 min on 32 vCPUs (AMD EPYC).", "Our DFT code, r²SCAN single point with band energies (52 atoms, 24 k-points, bands at 4 k-points): 23 s on 16 vCPUs (AMD EPYC).", "Our DFT code, r²SCAN DFPT Γ-point phonons, permittivity and Born charges with their ground state (52 atoms, 16 k-points, further k-points of its own for the field's response): 4.8 min on 16 vCPUs (AMD EPYC).", "pydefect, finite-size charge corrections, 28 runs: 2 to 4 s each on 4 vCPUs, summing to 70 s.", "Our DFT code, r²SCAN relaxation of a supercell's atoms, to compare its spins, 2 runs (104 atoms, 1 k-point): 5.3 min (6 steps) and 14 min (spin-polarised, 8 steps) on 4 vCPUs (Intel Xeon).", "Our DFT code, HSE06 single point of a supercell, to compare its spins, 2 runs (104 atoms, 1 k-point): 6.4 min and 12 min (spin-polarised) on 4 vCPUs (Intel Xeon).", "Its runs, timed or not, include those on the perfect crystal, and the semilocal search for the defect's structures."]}}